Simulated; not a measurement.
{"formula": "C14H12BrF3O2", "space_group": "P2_1", "property": "spin–orbit splittings at the band edges", "method": {"name": "r²SCAN with spin–orbit coupling", "program": "dft", "known_error": "In our tests on 11 semiconductors with no atom heavier than tellurium, r²SCAN's split-off energies were typically 5% under the measured ones (in Carrier and Wei, arXiv:cond-mat/0403409), while its gaps are usually too narrow, and its spin splittings have had only one test against measurement (Sakano et al., arXiv:1205.3005)."}, "notes": ["The bands, and so the gap, were made self-consistent with spin–orbit coupling, with no atom moved.", "Coordinates of k are in the reciprocal axes of the conventional cell.", "The remaining notes are on the crystal's structure and ground state.", "In a crystal of molecules, the gap in r²SCAN+rVV10 was typically 35 to 45% narrower than by G₀W₀ in our tests."], "structure": {"cell": {"a": 7.831, "b": 9.422, "c": 9.585, "beta": 110.11}, "sites": [["C", "2a", 0.0102, 0, 0.1579], ["C", "2a", 0.0288, 0.5929, 0.7447], ["C", "2a", 0.0833, 0.372, 0.8752], ["C", "2a", 0.1581, 0.5602, 0.6808], ["C", "2a", 0.2154, 0.3364, 0.8137], ["C", "2a", 0.2312, 0.0396, 0.6296], ["C", "2a", 0.2513, 0.4322, 0.7161], ["C", "2a", 0.3182, 0.1975, 0.8567], ["C", "2a", 0.3701, 0.1343, 0.7321], ["C", "2a", 0.3734, 0.8, 0.0437], ["C", "2a", 0.3768, 0.6294, 0.3812], ["C", "2a", 0.4604, 0.2613, 0.1344], ["C", "2a", 0.4668, 0.6699, 0.2723], ["C", "2a", 0.492, 0.2101, 0.9955], ["H", "2a", 0.0507, 0.2987, 0.9498], ["H", "2a", 0.1134, 0.0236, 0.1098], ["H", "2a", 0.1011, 0.0957, 0.5939], ["H", "2a", 0.2601, 0.0056, 0.532], ["H", "2a", 0.1852, 0.633, 0.6036], ["H", "2a", 0.2296, 0.1216, 0.8846], ["H", "2a", 0.2125, 0.9469, 0.6915], ["H", "2a", 0.3505, 0.407, 0.6642], ["H", "2a", 0.3729, 0.1867, 0.1652], ["H", "2a", 0.3953, 0.3654, 0.118], ["H", "2a", 0.4118, 0.7691, 0.7732], ["H", "2a", 0.4491, 0.6027, 0.9852], ["O", "2a", 0.2834, 0.8952, 0.9713], ["O", "2a", 0.3533, 0.7689, 0.1764], ["Br", "2a", 0.1013, 0.2664, 0.3072], ["F", "2a", 0.2018, 0.5915, 0.3108], ["F", "2a", 0.3722, 0.7401, 0.47], ["F", "2a", 0.4579, 0.5214, 0.4698]], "relaxed_in": "r²SCAN+rVV10", "starting_structure": "a measured one from the Crystallography Open Database"}, "values": {"r²SCAN_gap_without_the_coupling_eV": 4.17, "r²SCAN_gap_with_the_coupling_eV": 4.17, "valence_top_at": "zone-boundary point k = (0.5, 0, 0)", "conduction_bottom_at": "zone-boundary point k = (0, 0, 0.5)", "valence_spin_splitting_meV": 0, "valence_spin_splitting_coefficient_α_eV_Å": "under 0.05", "conduction_spin_splitting_meV": 0, "conduction_spin_splitting_coefficient_α_eV_Å": "under 0.05"}, "ground_state": {"method": "r²SCAN+rVV10", "program": "dft", "energy_above_hull_meV_per_atom": 236, "magnetic_order": "none"}, "notes_on_the_results": {"notes": ["Without the coupling, neither edge is a threefold level that lies clear of the other bands, so no split-off energy is given.", "Spins at the valence edge: the band's two branches lie within 1 meV of each other. Near the zone-boundary point k = (0.5, 0, 0) they have no splitting that is linear in k, or one with a coefficient under 0.05 eV Å. The fit gives about 0.025, which is too small to be resolved here.", "Spins at the conduction edge: the band's two branches lie within 1 meV of each other. Near the zone-boundary point k = (0, 0, 0.5) they have no splitting that is linear in k, or one with a coefficient under 0.05 eV Å.", "The remaining notes are on the crystal's structure and ground state.", "Its volume ends 7% smaller than in the measured structure from which it began. The calculation leaves out thermal and zero-point expansion."]}, "run_times": {"this_property": ["r²SCAN single point, 2 runs (64 atoms): 8 s (16 k-points) and 16 s (60 k-points) on 16 vCPUs.", "r²SCAN single point with band energies, 3 runs (64 atoms, 16 k-points): from 17 s (bands at 10 k-points) to 40 s (bands at 51 k-points) on 16 vCPUs, summing to 83 s.", "r²SCAN+SOC single point with band energies (64 atoms, 16 k-points, with a search for the band edges over many further k-points): 2.5 min on 16 vCPUs (AMD EPYC).", "Together these used 69 vCPU-minutes."]}}